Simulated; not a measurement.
{"formula": "RbKZnSn", "space_group": "P2_1/m", "property": "band gap", "method": {"name": "HSE06, without phonons or spin–orbit coupling, but for the values that name the coupling", "program": "dft", "known_error": "In our tests on 27 semiconductors to which it gave under 1 eV, HSE06 missed the measured gap by 0.2 eV on average."}, "notes": ["The change that spin–orbit coupling makes to the gap is from HSE06 made self-consistent with it.", "Coordinates of k are in the reciprocal axes of the conventional cell."], "values": {"band_gap_eV": 0.7, "gap_type": "indirect", "valence_top_at": "zone-boundary point k = (0.5, 0, −0.5)", "conduction_bottom_at": "Γ", "least_direct_gap_eV": 0.9, "least_direct_gap_at": "Γ", "band_gap_with_spin_orbit_eV": 0.71, "least_direct_gap_with_spin_orbit_eV": 0.91}, "structure": {"cell": {"a": 6.682, "b": 6.474, "c": 7.239, "beta": 107.27}, "sites": [["Rb", "2e", 0.4608, 0.25, 0.8252], ["K", "2e", 0.8074, 0.25, 0.4991], ["Zn", "2a", 0, 0, 0], ["Sn", "2e", 0.2255, 0.25, 0.2565]], "relaxed_in": "r²SCAN", "starting_structure": "a calculated one from the Open Quantum Materials Database"}, "ground_state": {"method": "r²SCAN", "program": "dft", "energy_above_hull_meV_per_atom": 0, "band_gap_eV": 0.52, "band_gap_with_spin_orbit_eV": 0.52, "magnetic_order": "none"}, "run_times": {"this_property": ["HSE06 single point with band energies, 2 runs (8 atoms, bands at 1 k-point): 8 s (18 k-points) and 14 s (64 k-points) on 16 vCPUs (AMD EPYC).", "HSE06+SOC single point with band energies (8 atoms, 18 k-points, bands at 1 k-point): 31 s on 16 vCPUs (AMD EPYC).", "Together these used 14 vCPU-minutes."]}}